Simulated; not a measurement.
{"material": "amorphous SiO₂/largely crystalline HfO₂ with an oxide layer of Cs, at 3.6×10¹⁴ cations/cm²", "family": "thinner and thicker dipole layers between amorphous silica and largely crystalline hafnia", "design": {"dopant": "Cs", "codopant": null, "share": 50, "cations": 4}, "added_cations_1e14_per_cm2": {"Cs": 3.63}, "method": "Learned potentials made this structure. NEP89 quenched the two films, and PET-MAD relaxed them, and then, with every mass set to 25 u, melted the middle of the stack at 5000 K, held it at 3200 K for 4.5 ps, cooled it to 1400 K in 9 ps and then to 100 K, and relaxed it. r²SCAN at 500 eV (PAW, Γ point, dipole correction) then relaxed it for up to 12 steps, towards 0.12 eV/Å. Atoms tagged 0 stayed where the potentials put them, and those tagged 2 moved as one body. The undoped stacks' and crystalline oxides' values were calculated beforehand in the DFT code, with the same PAW files. A threshold shift is the vacuum step of a blank, which is the same stack with a layer of HfO₂, less this stack's. The blank's layer has as many cations as this one. What HSE06 adds to the blank is taken from a blank with eight. No cell was tested for whether bonds still join the silica to the hafnia.", "check_against_measurements": "At this dose the method failed its check. With La, Al and Y, mean shifts from the blank were 0.165 V off, where predicting no shift gives 0.166, though the three came out in the measured order. From the stack with no layer, which wasn't the check's zero, they were 0.05 V off. The measured values were interpolated or scaled from other doses, and the other elements and quantities are unchecked at this one. No measured shift was compared for Cs.", "limits": "There is no silicon channel, gate metal or fixed charge, and the layer was put at the interface by hand. The potentials have no explicit long-range electrostatics. PET-MAD's energies favour large dipoles more than r²SCAN's do, so it probably exaggerates differences between layers. The slab's free faces can set its gap. The melt's height is fixed by an assumed volume for each oxide, which the added thickness mostly repeats.", "note": "This is one small glass. Its step scatters from glass to glass by 0.6 to 1.2 V, depending on the layer, so only the mean of many is a prediction. A state's shares are as the DFT code divides it among the atoms, and another division would give other shares.", "zero_of_the_shifts": "The blank only adds HfO₂ to HfO₂, which should shift nothing, yet its vacuum step lies 0.21 ± 0.05 V from that of the stack with no layer, for an unknown cause. So the zero of these shifts is unsure by about that much, and those from the blank were mostly more negative than the measured ones.", "threshold_shift_of_all_cells_V": {"mean": -1.535, "standard_error": 0.116, "cells": 126, "mean_from_the_stack_with_no_layer": -1.317}, "r2SCAN": {"vacuum_step_hafnia_less_silica_eV": 0.877, "slab_gap_eV": 2.965, "highest_filled_state_shares": {"Si": 0.0, "O": 0.96, "Hf": 0.04, "Cs": 0.0}, "lowest_empty_state_shares": {"Si": 0.22, "O": 0.67, "Hf": 0.01, "Cs": 0.11}, "threshold_shift_V": -2.463, "largest_force_left_eV_per_angstrom": 0.098, "dopants": {"Cs": {"effective_coordination_number": 5.38, "oxygen_bond_angstrom": 3.074, "share_of_its_oxygens_on_Si": 0.45, "share_of_its_oxygens_on_Hf": 0.55}}, "Si_O_Si_bridges": 47, "oxygens_on_one_Si": 2, "O_O_bonds": 0}, "structure_from_the_learned_potentials": {"cell_angstrom": [10.5, 10.5, 29.0], "elements": "Si Si Si Si O Si O O O O O O O O Si O Si O O O O Si Si O Si O Si Si O Si O Si O O Si O O Si Si O Si O O O Si O Si O O O O O O O O Si O O O Si O O O O O O Si O O O Si O O O O Hf Hf Hf O O Hf O Hf O Hf O O Hf O O Hf Hf O O Hf Hf O O Hf Hf O O O O Hf O O Hf O Hf O O Hf O O O O O O O Hf O O O O Hf Hf O O O O O Hf Hf O O O O O O O O Hf Hf O Cs Cs Cs Cs O", "tags": "101101010100101010011001100100000010100100011100110111110010110101011110122222222111122111122121111111221112212121212212111211212211122212122222111111", "positions_angstrom": [[5.346, 10.148, 11.955], [0.029, 0.477, 6.47], [3.942, 2.138, 11.82], [1.388, 1.224, 10.155], [0.359, 4.674, 5.831], [9.412, 2.737, 11.275], [9.82, 3.483, 7.853], [8.845, 1.406, 12.053], [0.684, 6.24, 8.041], [6.962, 9.976, 12.223], [0.181, 1.954, 5.819], [3.672, 9.9, 8.123], [10.019, 7.825, 10.12], [10.15, 7.222, 5.842], [4.454, 3.961, 9.718], [7.643, 7.976, 5.92], [10.238, 6.454, 9.37], [6.54, 6.491, 7.718], [8.519, 3.264, 5.55], [5.033, 10.273, 10.365], [1.725, 8.309, 12.401], [5.299, 6.483, 8.73], [2.772, 0.63, 7.521], [3.665, 3.521, 12.704], [8.51, 10.33, 11.682], [7.267, 3.893, 7.773], [9.726, 9.904, 8.991], [2.964, 4.848, 11.992], [4.418, 3.445, 8.222], [9.18, 8.419, 6.347], [9.658, 9.838, 5.671], [4.358, 3.107, 6.651], [4.987, 6.878, 5.639], [2.139, 1.494, 8.749], [0.121, 5.331, 12.088], [1.559, 10.446, 6.679], [4.482, 8.83, 12.468], [0.732, 6.16, 6.411], [6.57, 6.749, 6.13], [5.351, 7.987, 9.313], [3.713, 6.039, 6.302], [9.44, 8.628, 7.966], [3.912, 6.239, 7.906], [4.909, 2.699, 10.626], [4.25, 9.182, 9.447], [3.571, 6.38, 12.146], [8.556, 4.02, 8.728], [9.779, 0.637, 7.915], [4.806, 1.023, 12.64], [10.14, 6.701, 12.862], [2.232, 6.563, 5.909], [0.341, 2.376, 10.624], [5.438, 5.288, 9.827], [9.51, 9.299, 12.476], [8.374, 3.194, 10.117], [0.218, 8.282, 13.044], [7.074, 5.351, 5.48], [8.817, 5.601, 9.05], [9.589, 4.041, 12.302], [9.993, 3.36, 6.242], [0.412, 5.461, 10.528], [2.587, 1.373, 11.299], [3.708, 4.437, 5.954], [0.581, 10.324, 9.947], [3.584, 1.677, 6.562], [1.533, 4.866, 12.747], [7.146, 3.866, 6.148], [3.054, 4.473, 10.403], [3.09, 8.422, 10.293], [8.498, 10.143, 10.074], [3.189, 7.971, 11.85], [5.812, 2.971, 5.918], [2.212, 9.823, 18.086], [0.68, 6.597, 23.468], [7.684, 6.597, 23.46], [4.183, 10.478, 21.99], [5.932, 2.643, 23.09], [7.683, 10.48, 21.992], [5.933, 4.113, 21.698], [9.435, 6.642, 21.505], [9.432, 2.642, 23.097], [6.36, 7.458, 17.599], [1.834, 9.342, 16.072], [9.293, 2.094, 17.859], [0.612, 6.239, 18.058], [5.934, 6.641, 21.505], [9.434, 4.114, 21.706], [4.121, 0.525, 17.856], [3.673, 10.134, 16.062], [4.184, 10.166, 19.764], [5.926, 8.607, 19.212], [7.683, 5.228, 21.987], [7.679, 3.79, 23.518], [4.151, 4.352, 19.801], [0.683, 5.23, 21.993], [7.588, 0.97, 18.45], [6.436, 4.709, 17.736], [7.686, 7.687, 19.732], [2.301, 3.667, 19.26], [0.542, 0.869, 18.263], [7.677, 2.513, 19.737], [9.285, 10.124, 18.028], [2.43, 1.394, 21.508], [2.432, 9.366, 21.706], [9.433, 8.744, 19.474], [0.776, 7.669, 19.502], [1.957, 4.728, 17.65], [0.681, 10.48, 21.993], [5.935, 1.39, 21.507], [7.755, 6.202, 18.262], [2.429, 6.645, 21.509], [0.568, 10.174, 19.938], [4.183, 5.229, 21.989], [2.701, 1.956, 18.167], [4.184, 6.595, 23.463], [5.642, 2.004, 18.202], [9.432, 9.365, 21.701], [4.184, 3.788, 23.516], [1.664, 7.467, 16.833], [5.934, 9.363, 21.701], [6.01, 3.682, 19.319], [7.641, 10.173, 19.927], [7.733, 4.982, 19.905], [0.682, 1.348, 23.468], [0.661, 4.989, 19.858], [9.426, 3.574, 19.375], [2.433, 2.642, 23.093], [0.786, 0.5, 16.292], [7.681, 9.039, 23.518], [0.68, 9.04, 23.519], [9.463, 4.896, 17.818], [0.628, 2.491, 19.541], [2.535, 8.648, 19.68], [2.432, 7.893, 23.094], [4.183, 9.037, 23.517], [0.683, 3.79, 23.52], [9.381, 7.418, 17.812], [7.683, 1.348, 23.467], [4.124, 7.642, 19.229], [4.182, 1.346, 23.462], [2.433, 4.115, 21.704], [9.432, 1.394, 21.511], [5.933, 7.891, 23.09], [9.432, 7.892, 23.091], [6.089, 10.091, 17.798], [8.007, 9.023, 15.564], [0.241, 3.246, 15.377], [7.41, 6.904, 11.473], [4.237, 5.969, 16.322], [0.488, 8.703, 14.554]]}, "structure_after_r2SCAN": {"cell_angstrom": [10.5, 10.5, 29.0], "elements": "Si Si Si Si O Si O O O O O O O O Si O Si O O O O Si Si O Si O Si Si O Si O Si O O Si O O Si Si O Si O O O Si O Si O O O O O O O O Si O O O Si O O O O O O Si O O O Si O O O O Hf Hf Hf O O Hf O Hf O Hf O O Hf O O Hf Hf O O Hf Hf O O Hf Hf O O O O Hf O O Hf O Hf O O Hf O O O O O O O Hf O O O O Hf Hf O O O O O Hf Hf O O O O O O O O Hf Hf O Cs Cs Cs Cs O", "tags": "101101010100101010011001100100000010100100011100110111110010110101011110122222222111122111122121111111221112212121212212111211212211122212122222111111", "positions_angstrom": [[5.27, 10.139, 11.973], [0.029, 0.477, 6.47], [3.925, 2.149, 11.826], [1.38, 1.213, 10.154], [0.359, 4.674, 5.831], [9.362, 2.671, 11.255], [9.82, 3.483, 7.853], [8.768, 1.356, 12.025], [0.684, 6.24, 8.041], [6.885, 9.934, 12.178], [0.181, 1.954, 5.819], [3.672, 9.9, 8.123], [10.059, 7.803, 10.11], [10.15, 7.222, 5.842], [4.449, 3.96, 9.722], [7.643, 7.976, 5.92], [10.247, 6.423, 9.382], [6.54, 6.491, 7.718], [8.519, 3.264, 5.55], [4.947, 10.268, 10.388], [1.613, 8.28, 12.52], [5.299, 6.483, 8.73], [2.772, 0.63, 7.521], [3.669, 3.541, 12.686], [8.435, 10.283, 11.653], [7.267, 3.893, 7.773], [9.726, 9.904, 8.991], [2.929, 4.848, 11.986], [4.418, 3.445, 8.222], [9.18, 8.419, 6.347], [9.658, 9.838, 5.671], [4.358, 3.107, 6.651], [4.987, 6.878, 5.639], [2.139, 1.494, 8.749], [0.079, 5.225, 12.053], [1.559, 10.446, 6.679], [4.377, 8.855, 12.522], [0.732, 6.16, 6.411], [6.57, 6.749, 6.13], [5.284, 7.976, 9.337], [3.713, 6.039, 6.302], [9.44, 8.628, 7.966], [3.912, 6.239, 7.906], [4.897, 2.694, 10.624], [4.178, 9.168, 9.48], [3.492, 6.396, 12.142], [8.556, 4.02, 8.728], [9.779, 0.637, 7.915], [4.78, 1.035, 12.658], [10.02, 6.593, 12.731], [2.232, 6.563, 5.909], [0.298, 2.329, 10.605], [5.449, 5.276, 9.814], [9.432, 9.24, 12.393], [8.348, 3.157, 10.083], [0.041, 8.162, 13.016], [7.074, 5.351, 5.48], [8.817, 5.601, 9.05], [9.54, 3.957, 12.278], [9.993, 3.36, 6.242], [0.395, 5.374, 10.492], [2.571, 1.382, 11.295], [3.708, 4.437, 5.954], [0.588, 10.305, 9.926], [3.584, 1.677, 6.562], [1.495, 4.819, 12.721], [7.146, 3.866, 6.148], [3.05, 4.484, 10.391], [3.005, 8.453, 10.35], [8.473, 10.136, 10.036], [3.074, 7.989, 11.915], [5.812, 2.971, 5.918], [0.485, 9.236, 18.604], [-1.112, 5.961, 23.973], [5.891, 5.961, 23.966], [2.39, 9.842, 22.495], [4.14, 2.007, 23.596], [5.89, 9.844, 22.497], [4.14, 3.477, 22.203], [7.642, 6.006, 22.01], [7.639, 2.006, 23.602], [4.601, 6.882, 18.085], [0.253, 8.798, 16.558], [7.516, 1.474, 18.337], [-1.188, 5.651, 18.522], [4.141, 6.005, 22.01], [7.641, 3.477, 22.212], [2.378, -0.021, 18.438], [2.018, 9.699, 16.626], [2.416, 9.537, 20.309], [4.149, 8.006, 19.715], [5.891, 4.592, 22.493], [5.886, 3.154, 24.023], [2.354, 3.732, 20.303], [-1.11, 4.594, 22.498], [5.807, 0.364, 18.981], [4.626, 4.11, 18.253], [5.889, 7.053, 20.246], [0.5, 3.075, 19.764], [-1.224, 0.216, 18.77], [5.906, 1.899, 20.246], [7.509, 9.506, 18.568], [0.637, 0.758, 22.013], [0.639, 8.73, 22.212], [7.642, 8.112, 20.008], [-0.984, 7.045, 19.96], [0.176, 4.15, 18.14], [-1.112, 9.844, 22.499], [4.142, 0.754, 22.013], [5.952, 5.594, 18.764], [0.636, 6.008, 22.015], [-1.203, 9.532, 20.433], [2.39, 4.593, 22.494], [0.902, 1.385, 18.646], [2.392, 5.959, 23.969], [3.858, 1.428, 18.751], [7.639, 8.729, 22.207], [2.391, 3.152, 24.021], [-0.256, 6.912, 17.194], [4.141, 8.726, 22.206], [4.231, 3.09, 19.856], [5.861, 9.537, 20.434], [5.955, 4.361, 20.401], [-1.111, 0.712, 23.974], [-1.145, 4.361, 20.339], [7.644, 2.959, 19.857], [0.64, 2.006, 23.599], [-1.038, -0.238, 16.743], [5.888, 8.403, 24.023], [-1.113, 8.404, 24.024], [7.678, 4.293, 18.286], [-1.159, 1.854, 20.015], [0.762, 8.045, 20.2], [0.639, 7.256, 23.6], [2.391, 8.401, 24.023], [-1.11, 3.154, 24.026], [7.573, 6.818, 18.317], [5.89, 0.711, 23.972], [2.33, 7.042, 19.676], [2.389, 0.71, 23.968], [0.64, 3.479, 22.21], [7.639, 0.757, 22.016], [4.14, 7.255, 23.596], [7.639, 7.255, 23.596], [4.319, 9.509, 18.336], [6.696, 8.464, 16.092], [-1.34, 2.599, 15.965], [7.319, 6.832, 11.596], [2.47, 5.448, 16.862], [0.009, 8.386, 14.575]]}, "run_times": ["melt and quench of 2 cells with the learned potential PET-MAD, 64 runs (150 atoms): 2,106 to 4,467 s each on 4 vCPUs (AMD EPYC, Intel Xeon).", "r²SCAN relaxation, 127 runs (150 atoms): 109 to 1,030 s each on 16 vCPUs (AMD EPYC, Intel Xeon).", "HSE06 single point, 4 runs (150 atoms): 405 to 669 s each on 16 vCPUs (AMD EPYC, Intel Xeon)."]}